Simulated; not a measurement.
{"formula": "LaIrPdSn2", "space_group": "P4/nmm", "property": "Mössbauer parameters", "of": {"nucleus": "119Sn"}, "method": {"name": "r²SCAN", "program": "dft", "known_error": "In our tests its isomer shifts missed 27 measured ones by 0.12 mm/s on average, and its splittings were typically a quarter off, and too large for tin(II)."}, "notes": ["The parameters are for atoms at rest. Velocities are for the γ ray of 23.87 keV. The splitting has the sign of eQVzz, for the excited level's tabulated quadrupole moment Q of −132 mb (Stone, IAEA, INDC(NDS)-0833, 2021). A site's number counts its element's sites in the structure's order.", "The isomer shift is against CaSnO₃ or SnO₂, from the density at the nucleus by a straight line that is fitted to the measured shifts of 27 sites. How well it ranks similar crystals hasn't been tested.", "Spin–orbit coupling is left out, which can move the gradients at and beside Ir and Sn. In our tests it moved some heavy elements' by next to nothing, and Bi's in Bi₂Se₃ by over half."], "values": {"sites": {"Sn1": {"isomer_shift_mm_per_s": 1.56, "quadrupole_splitting_mm_per_s": 0.54, "Vzz_1e21_V_per_m2": -6.52, "asymmetry": 0, "Vzz_axis": "along c"}, "Sn2": {"isomer_shift_mm_per_s": 1.68, "quadrupole_splitting_mm_per_s": 0.47, "Vzz_1e21_V_per_m2": -5.62, "asymmetry": 0, "Vzz_axis": "along c (towards a neighbouring Ir)"}}, "mean_isomer_shift_mm_per_s": 1.62}, "structure": {"origin_choice": 2, "cell": {"a": 4.613, "c": 10.542}, "sites": [["La", "2c", 0.25, 0.25, 0.2527], ["Ir", "2c", 0.25, 0.25, 0.6282], ["Pd", "2a", 0.75, 0.25, 0], ["Sn", "2b", 0.75, 0.25, 0.5], ["Sn", "2c", 0.25, 0.25, 0.8726]], "relaxed_in": "r²SCAN", "starting_structure": "a calculated one from the Open Quantum Materials Database"}, "ground_state": {"method": "r²SCAN", "program": "dft", "energy_above_hull_meV_per_atom": 0, "magnetic_order": "none"}, "notes_on_the_results": {"notes": ["By Löwdin's projections, Sn1's valence shell holds 1.34 s and 2.74 p electrons, of which the p orbital along the axis of Vzz holds 1.00 electrons, and the two across it 0.87 each on average; Sn2's valence shell holds 1.39 s and 2.87 p electrons, of which the p orbital along the axis of Vzz holds 0.95 electrons, and the two across it 0.96 each on average. These counts move charge from anions to cations, so they compare only between sites with like neighbours, and to about 0.03 electron. In our tests an imbalance of under 0.2 electron followed the gradient poorly. In a few test crystals an s electron was worth about +3.6 mm/s of shift, and a p electron −0.4."]}, "run_times": {"this_property": ["r²SCAN single point with electric field gradients (10 atoms, 1,800 k-points): 19 s on 16 vCPUs (AMD EPYC).", "r²SCAN single point with electric field gradients (10 atoms, 784 k-points): 35 s on 4 vCPUs (AMD EPYC).", "r²SCAN single point (10 atoms, 384 k-points): 34 s on 4 vCPUs (AMD EPYC).", "Together these used 9.7 vCPU-minutes."]}}